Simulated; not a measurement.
{"step": "CH3CH(O)CH2NCH* → CH3CH(O)CH2NC* + H*", "face": "δ-Ni₂Si(100)", "about": "Part of a network of reactions for the thermal atomic layer deposition of Ni2Si on itself. The slab was cut from the crystal at rev-vdW-DF2's lattice (a = 5.016, b = 3.715, c = 7.040 Å), and is 6.9 Å thick, with its lowest 44% of atoms held and Ni outermost. In rev-vdW-DF2 it had the lowest surface energy, by only 1 to 3%, of 57 endings of 9 low-index faces that aren't polar, each in its smallest cell, at chemical potentials midway between those of the film's equilibria with its two neighbouring solids. In rev-vdW-DF2's tests of this slab with Cl, CO and an adatom, a finer k-mesh than the energies' moved an energy of adsorption by up to 0.007 eV (0.5%), a wider cell (where the site was the same) by 0.009 eV (0.7%), and more held layers by 0.07 eV (5.0%), where the percentages are of those energies' mean size. The film is taken to be this form of the crystal, though it may grow in another, or be amorphous.", "method": "Plane-wave PAW DFT in our DFT code. rev-vdW-DF2 made the structures and vibrations, from starts that learned potentials proposed, and r²SCAN+rVV10, optB88-vdW and RPBE are single points on those structures. optB88-vdW is close kin to rev-vdW-DF2, so their agreement shows little, and RPBE has no dispersion, so it binds large fragments too weakly. A star marks what is adsorbed. Each fragment is alone in its cell on a clean face, where a film that grows is crowded and rough. Energies are electronic, with no zero-point energy unless they say so. The slab is Ni48Si24, with its lowest 32 atoms held, in a cell of 1.05 nm² by 25 Å, with a dipole correction. Its k-mesh is 2×2 shifted for structures and 3×3 for energies, which are extrapolated from a Gaussian smearing of 0.2 eV. Each energy had a search for lower electronic states. rev-vdW-DF2's also tested for a magnet, and the other methods have spin only where it found one. Wavenumbers are with the slab held still, so by the reduced mass the stretch of a bond to one of its atoms is too low, by up to about half where that atom is much the lighter. Reactants and products are each at their lowest found, and apart, from runs that aren't among those timed here. Atoms count as bonded within 1.22 times the sum of their covalent radii plus 0.1 Å, and hollows of different stacking aren't told apart.", "search": "The learned potential PET-MAD began 18 scans and 40 guesses with the bonds half made, and refined the lowest, which it also tried at 24 other places. Another learned potential climbed from 32 copies of the lowest tops. DFT tried 3 of the lowest paths, and a lower one may exist. Moves between sites and conformers are taken to be faster than the step. One calculator jumped between all these structures, which is the likely cause of any warning on its trajectory's energy.", "known_errors": ["Against 15 barriers of small molecules on Ru, Rh, Ir and NiAl, derived from measurements (three are those of functionals that match molecular beams, one of them RPBE), the mean absolute error was 0.41 eV (46% of the mean size) in rev-vdW-DF2, 0.50 (55%) in r²SCAN+rVV10, 0.35 (39%) in optB88-vdW and 0.16 (18%) in RPBE. On average rev-vdW-DF2 put the 7 from the gas 0.56 eV (77%) too low, the 5 splittings on the surface 0.29 eV (31%) too low and the 3 recombinations 0.28 eV (22%) too high. In rev-vdW-DF2, 29 differences between them of over 0.2 eV (0.87 on average) were 58% off, and 86% had the right sign. So rev-vdW-DF2 missed our pass mark (0.2 eV and 25%, with differences under 50% off and 85% right in sign). RPBE met it. Trends between faces are barely tested. No measured case had a halogen, a precursor or a large ligand, or was on Mo or a silicide.", "A random 162 steps were searched again on PET-MAD alone, about three times as hard and from another seed. In rev-vdW-DF2 its top was over 0.1 eV lower (about 14% of a typical barrier) in 24, and that much higher in 11. Only 10 of the lower ones were converged saddles that lead to the products, and those were at most 0.5 eV lower.", "As a test of the program alone, VASP made r²SCAN+rVV10 single points on the same structures for 1099 steps of smaller fragments without spin. Its barriers differed from our DFT code's by a mean 0.004 eV (0.6% of their mean size), and by at most 0.03."], "outcome": "The top is a saddle that was converged on DFT's forces, with a negative curvature along its mode. DFT relaxations from its two sides gave the structures before and after it. Those could stop at 0.05 eV/Å, so either may be a shelf and no true minimum.", "top_above_the_reactants_eV": {"rev-vdW-DF2": 0.95, "r²SCAN+rVV10": 0.88, "optB88-vdW": 1.07, "RPBE": 1.05, "range": "0.19 eV, 19% of their mean size (0.19 eV without RPBE)"}, "reaction_energy_eV": {"rev-vdW-DF2": 0.27, "r²SCAN+rVV10": 0.22, "optB88-vdW": 0.34, "RPBE": 0.22, "range": "0.12 eV, 46% of their mean size (0.12 eV without RPBE)", "signs": "agree"}, "rates": {"about": "By transition-state theory, at kT/h over the highest in free energy of the top and the two sides, with no tunnelling, diffusion or count of equivalent paths. Where two fragments meet, a constant is per site, and is to be multiplied by both coverages. The adsorbate's atoms vibrate harmonically on a rigid slab, with imaginary modes and those under 50 cm⁻¹ raised to that, which understates the entropy of what is loosely bound.", "°C": [200, 300, 400], "forward": {"rev-vdW-DF2_zero_point_change_to_the_top_eV": -0.17, "rev-vdW-DF2_prefactor_over_the_top_at_300_°C_per_s": "1.7e+13", "log10_rate_constant_per_s": {"rev-vdW-DF2": [4.8, 6.4, 7.5], "r²SCAN+rVV10": [5.5, 6.9, 8.0], "optB88-vdW": [3.5, 5.3, 6.6], "RPBE": [3.7, 5.5, 6.7], "range": [2.0, 1.6, 1.4], "range_without_RPBE": [2.0, 1.6, 1.4]}}, "backward": {"rev-vdW-DF2_zero_point_change_to_the_top_eV": -0.03, "rev-vdW-DF2_prefactor_over_the_top_at_300_°C_per_s": "5.2e+12", "log10_rate_constant_per_s": {"rev-vdW-DF2": [5.8, 7.0, 7.9], "r²SCAN+rVV10": [5.9, 7.1, 8.0], "optB88-vdW": [5.3, 6.6, 7.5], "RPBE": [4.2, 5.7, 6.8], "range": [1.7, 1.4, 1.2], "range_without_RPBE": [0.6, 0.5, 0.5]}}}, "in_rev-vdW-DF2": {"apart": {"CH3CH(O)CH2NCH*": "C to 1 Ni; N to 1 Ni; O to 1 Ni and 1 Si", "CH3CH(O)CH2NC*": "C to 2 Ni; N to 1 Ni; O to 1 Si", "H*": "H to 2 Ni"}, "along_the_path": {"before": {"eV_against_the_top_on_the_structures_mesh": -0.99, "parting_C1–H2_Å": 1.11, "bonded": "C to 1 Ni; N to 1 Ni; O to 1 Ni and 1 Si"}, "top": {"eV_against_the_top_on_the_structures_mesh": 0.0, "parting_C1–H2_Å": 1.56, "bonded": "C to 2 Ni and 1 Si; H to 1 Ni; N to 1 Ni; O to 1 Ni and 1 Si"}, "after": {"eV_against_the_top_on_the_structures_mesh": -0.27, "parting_C1–H2_Å": 2.46, "bonded": "C to 2 Ni and 1 Si; H to 1 Ni; N to 1 Ni; O to 1 Ni and 1 Si"}}, "at_the_top": {"bonds_to_the_slab_Å": {"C1–Ni(s)": [1.82, 2.24], "C1–Si(s)": [2.14], "H2–Ni(s)": [1.53], "N3–Ni(s)": [1.93], "O13–Si(s)": [1.73], "O13–Ni(s)": [2.19]}, "own_bonds_Å": {"C1–N3": 1.28, "N3–C4": 1.46, "C4–C7": 1.54, "C7–C9": 1.51, "C7–O13": 1.44}, "bader_charge_e": -1.43, "bader_charges_e": {"C1": 0.13, "N3": -1.18, "C4": 0.35, "C7": 0.47, "C9": 0.03, "O13": -1.28}, "work_function_eV": {"clean": 4.95, "with_it": 4.23}, "d_band_centre_of_the_bonded_atoms_when_clean_eV": -1.43, "largest_move_of_a_slab_atom_Å": 0.19, "wavenumbers_cm-1": "640i 72 106 169 184 217 247 256 290 328 372 398 445 513 579 635 821 883 903 971 1046 1092 1107 1225 1268 1311 1318 1356 1409 1427 1439 1514 1784 2869 2922 2941 2998 3009 3019", "structure_Å": "C1 0.00 0.00 0.90; H2 -1.24 0.65 1.58; N3 0.46 -0.97 1.59; C4 -0.26 -1.80 2.55; H5 -0.82 -1.14 3.24; H6 0.47 -2.38 3.12; C7 -1.28 -2.75 1.88; H8 -2.04 -2.14 1.35; C9 -1.95 -3.64 2.90; H10 -2.66 -4.31 2.39; H11 -1.21 -4.26 3.43; H12 -2.50 -3.04 3.64; O13 -0.62 -3.59 0.91; Si(s) 1.02 0.82 -0.79; Ni(s) -1.26 1.05 0.11; Ni(s) 1.53 -1.40 0.04; Si(s) 0.00 -3.06 -0.62; Ni(s) -1.70 -4.73 -0.61"}}, "run_times": ["a search for a fragment's poses with the learned potential PET-MAD (85 atoms): 618 s on 16 vCPUs (AMD EPYC).", "a search for a step's saddles with the learned potential PET-MAD (85 atoms): 1,800 s on 16 vCPUs (Intel Xeon).", "rev-vdW-DF2 search for a saddle and its ends in our DFT code, with the learned potential PET-MAD choosing the steps (85 atoms): 633 s on 16 vCPUs (AMD EPYC).", "rev-vdW-DF2 relaxation of a slab in our DFT code (72 atoms): 23 s on 16 vCPUs (AMD EPYC).", "rev-vdW-DF2 single point on a slab in our DFT code, with a search for lower electronic states, 3 runs (72 to 85 atoms): 17 to 231 s each on 16 vCPUs (AMD EPYC).", "r²SCAN+rVV10 single point on a slab in our DFT code, with a search for lower electronic states, 2 runs (72 to 85 atoms): 100 to 278 s each on 16 vCPUs (AMD EPYC).", "optB88-vdW single point on a slab in our DFT code, with a search for lower electronic states, 2 runs (72 to 85 atoms): 37 to 62 s each on 16 vCPUs (AMD EPYC).", "RPBE single point on a slab in our DFT code, with a search for lower electronic states, 2 runs (72 to 85 atoms): 30 to 108 s each on 16 vCPUs (AMD EPYC).", "searches for saddles and their ends with a learned potential, and not DFT (85 atoms): 8 s on one shared H100.", "rev-vdW-DF2 force constants of an adsorbate by finite differences in our DFT code, 3 runs (85 atoms): 716 to 1,261 s each on 16 vCPUs (AMD EPYC, Intel Xeon)."]}